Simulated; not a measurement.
{"formula": "HgGa2Te3S", "space_group": "P1", "property": "relaxed structure and formation energy", "method": {"name": "r²SCAN+rVV10", "program": "dft"}, "notes": ["A learned potential took the relaxation's first steps, and DFT finished it. No distortion of lower symmetry was looked for, except any that an order of spins or orbitals brings, so the crystal may be unstable against one.", "The values with spin–orbit coupling rest on a further run, with no atom moved. All the others leave it out.", "The hull is built from a list of measured and predicted phases of these elements, in the same method. Most of those were relaxed by a learned potential and then loosely by DFT, which in a few left the potential's cell as it was.", "A label such as Ga1 counts that element's sites, in the structure's order.", "Our list of phases has no other structure of this formula, so none was compared.", "Without spin–orbit coupling, a narrow gap in r²SCAN+rVV10 of a compound of Sb, Te, Hg or Tl can be too wide as well as too narrow.", "With spin–orbit coupling a gap in r²SCAN+rVV10 is usually too narrow, so it needn't be nearer the real one than the gap without."], "structure": {"cell": {"a": 6.001, "b": 6.067, "c": 7.026, "alpha": 115.07, "beta": 113.23, "gamma": 91.86}, "sites": [["Hg", "1a", 0, 0, 0], ["Ga", "1a", 0.5151, 0.5172, 0.9856], ["Ga", "1a", 0.7392, 0.2816, 0.514], ["Te", "1a", 0.1311, 0.1283, 0.7098], ["Te", "1a", 0.3893, 0.8642, 0.2782], ["Te", "1a", 0.8927, 0.4316, 0.2772], ["S", "1a", 0.6146, 0.6062, 0.7376]], "relaxed_in": "r²SCAN+rVV10", "before_relaxation": {"source": "a calculated one from the Open Quantum Materials Database", "space_group": "P1", "cell": {"a": 6.091, "b": 6.178, "c": 7.15, "alpha": 115.29, "beta": 112.69, "gamma": 92.05}, "sites": [["Hg", "1a", 0, 0, 0], ["Ga", "1a", 0.5149, 0.5141, 0.9873], ["Ga", "1a", 0.7426, 0.2784, 0.5145], ["Te", "1a", 0.1314, 0.1253, 0.7084], ["Te", "1a", 0.3883, 0.8654, 0.2775], ["Te", "1a", 0.8923, 0.4322, 0.2778], ["S", "1a", 0.6201, 0.6011, 0.7415]]}}, "values": {"formation_energy_eV_per_atom": -0.411, "energy_above_hull_meV_per_atom": 33, "cohesive_energy_eV_per_atom": 2.9, "band_gap_eV": 1.19, "gap_is_direct": false, "least_direct_gap_eV": 1.22, "density_g_per_cm3": 6.06, "volume_Å3_per_atom": 29.53, "magnetic_order": "none", "formation_energy_with_spin_orbit_eV_per_atom": -0.411, "band_gap_with_spin_orbit_eV": 0.99, "least_direct_gap_with_spin_orbit_eV": 1.03, "dimensions_of_bonding": 3, "is_polar": true, "nearest_neighbours_Å": {"Ga–S": 2.3, "Ga–Te": 2.62, "Hg–S": 2.65}, "neighbours": {"Hg": "1 S at 2.65 Å and 3 Te (2 at 2.80 and 1 at 2.82 Å) [HgSTe₃ tetrahedron, angles 105 to 113°]", "Ga1 and Ga2": "1 S at 2.30 Å and 3 Te at 2.62 to 2.64 Å [GaSTe₃ tetrahedron, angles 100 to 122°]", "Te1, Te2 and Te3": "2 Ga at 2.62 to 2.64 Å and 1 Hg at 2.80 to 2.82 Å", "S": "2 Ga at 2.30 Å (111° apart) and 1 Hg at 2.65 Å"}, "shortest_distances_of_other_pairs_Å": {"Ga–Ga": 3.8, "Hg–Ga": 3.98}, "lowest_mixture_of_other_formulas": [{"formula": "HgGa2Te4", "space_group": "I-4", "share_of_atoms": 0.5, "formation_energy_eV_per_atom": -0.349, "structure_is_from": "the Materials Project"}, {"formula": "Ga2TeS2", "space_group": "I4_1md", "share_of_atoms": 0.357, "formation_energy_eV_per_atom": -0.69, "structure_is_from": "the Materials Project"}, {"formula": "HgTe", "space_group": "F-43m", "share_of_atoms": 0.143, "formation_energy_eV_per_atom": -0.161, "structure_is_from": "the Materials Project"}], "energy_above_that_mixture_meV_per_atom": 33}, "notes_on_the_results": {"notes": ["Through its 3 Te and 1 S, Hg shares corners with 8 Ga. Through its 3 Te and 1 S, each Ga shares corners with 4 Hg and 4 Ga (Ga–S/Te–Ga 108 to 111°).", "The formation energy is relative to solid Hg, α-Ga, trigonal Te and orthorhombic S₈.", "No moments survive from a start with parallel spins.", "The band gap is indirect, from Γ to the zone-boundary point k = (0.5, 0.5, −0.5). The least direct gap lies at Γ. Here k is in the reciprocal axes of the conventional cell."], "on_the_method": {"known_error": "On compounds with a large volume per atom in our tests, it missed measured formation enthalpies by 0.06 eV per atom and volumes by 1.7% on average. Its competing phases and elements may have used any of our builds. Put on one zero, their energies agreed within 0.13 meV per atom in nine of ten, but about one magnetic run in fifty ended in another state."}}, "run_times": {"relaxation_and_ground_state": ["The learned potential PET-MAD, first guess at the structure, which DFT may not use (7 atoms): 26 s on 4 vCPUs (AMD EPYC).", "r²SCAN+rVV10 single point, 2 runs (7 atoms): 23 s (36 k-points) and 43 s (4×4×4 k-mesh, spin-polarised) on 4 vCPUs (Intel Xeon).", "r²SCAN+rVV10 single point (7 atoms, 180 k-points): 14 s on 16 vCPUs (Intel Xeon).", "r²SCAN+rVV10 relaxation (7 atoms, 4×4×4 k-mesh, 6 steps): 17 s on 16 vCPUs (Intel Xeon).", "r²SCAN+rVV10 single point with band energies (7 atoms, 4×4×4 k-mesh, bands at 196 k-points): 6 s on 16 vCPUs (AMD EPYC).", "r²SCAN+rVV10 single point with band energies (7 atoms, 4×4×4 k-mesh, bands at 14 k-points): 26 s on 4 vCPUs (Intel Xeon).", "r²SCAN+rVV10+SOC single point with band energies, 2 runs (7 atoms, 36 k-points): 19 s (bands at 11 k-points) and 43 s (with a search for the band edges over many further k-points) on 16 vCPUs (Intel Xeon).", "Together these used 34 vCPU-minutes."]}}